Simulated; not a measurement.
{"formula": "SrCoPuO6", "space_group": "P-31c", "property": "relaxed structure and formation energy", "method": {"name": "r²SCAN+U (U = 2.3 eV on Co)", "program": "dft", "known_error": "On oxides and halides with a U in our tests, it missed measured formation enthalpies by 0.03 eV per atom and volumes by 1% on average."}, "notes": ["A learned potential took the relaxation's first steps, and DFT finished it. No distortion of lower symmetry was looked for, except any that an order of spins or orbitals brings, so the crystal may be unstable against one.", "The values with spin–orbit coupling rest on a further run, with no atom moved and the spins started along c. All the others leave it out. With Pa to Cm we haven't tested the coupling's effect on the formation energy against measurement, and it can differ much between functionals and between programs.", "The hull is built from a list of measured and predicted phases of these elements, in the same method. Most of those were relaxed by a learned potential and then loosely by DFT, which in a few left the potential's cell as it was.", "The energies of the metals with a U, and of O₂, F₂ and Cl₂, each have a shift that is fitted to measured formation enthalpies.", "The density takes Pu's mass number as 244.", "Our list of phases has no other structure of this formula, so none was compared.", "A partly filled 5f shell has several states in r²SCAN, and a calculation can end in one that is up to 0.1 eV per atom above the lowest, with another gap and another ranking of the magnetic orders.", "The moments on plutonium are the spins alone, without the orbital moment, which opposes the spin and is usually as large or larger. The real moments on plutonium, and their order, may be quite different, or they may vanish.", "Plutonium has no stable isotope, so this crystal is radioactive.", "With spin–orbit coupling a gap in r²SCAN+U is usually too narrow, so it needn't be nearer the real one than the gap without.", "r²SCAN+U can choose the wrong magnetic order, or give one to a crystal that really has none."], "caution": "Some of these results are doubtful; see the notes after them.", "values": {"formation_energy_eV_per_atom": -2.343, "energy_above_hull_meV_per_atom": 75, "band_gap_eV": 1.39, "gap_is_direct": false, "least_direct_gap_eV": 1.44, "density_g_per_cm3": 6.47, "volume_Å3_per_atom": 13.87, "magnetic_order": "ferromagnetic", "kind_of_order_is_decided_in_this_method": false, "net_moment_μB_per_formula_unit": 1.0, "formation_energy_with_spin_orbit_eV_per_atom": -2.417, "band_gap_with_spin_orbit_eV": 0.96, "dimensions_of_bonding": 3, "is_polar": false, "nearest_neighbours_Å": {"Co–O": 1.92, "Pu–O": 2.0, "Sr–O": 2.51}, "neighbours": {"Sr": "6 O at 2.51 Å [SrO₆ octahedron, angles 80 to 100°]", "Co": "6 O at 1.92 Å [CoO₆ octahedron, angles 84 to 94°]", "Pu": "6 O at 2.00 Å [PuO₆ octahedron, angles 80 to 94°]", "O": "1 Co at 1.92 Å, 1 Pu at 2.00 Å and 1 Sr at 2.51 Å"}, "shortest_distances_of_other_pairs_Å": {"Co–Pu": 2.95}, "lowest_mixture_of_other_formulas": [{"formula": "SrPuO4", "space_group": "Pbcm", "share_of_atoms": 0.667, "formation_energy_eV_per_atom": -3.118, "structure_is_by_analogy": true}, {"formula": "Co3O4", "space_group": "Fd-3m", "share_of_atoms": 0.259, "formation_energy_eV_per_atom": -1.309, "structure_is_from": "the Materials Project"}, {"formula": "O2", "share_of_atoms": 0.074}], "energy_above_that_mixture_meV_per_atom": 75}, "structure": {"cell": {"a": 5.113, "c": 11.03}, "sites": [["Sr", "2b", 0, 0, 0], ["Co", "2c", "1/3", "2/3", 0.25], ["Pu", "2d", "2/3", "1/3", 0.25], ["O", "12i", 0.013, 0.372, 0.1513]], "relaxed_in": "r²SCAN+U (U = 2.3 eV on Co)", "before_relaxation": {"source": "a calculated one from the Alexandria database", "space_group": "P-31c", "cell": {"a": 5.157, "c": 11.133}, "sites": [["Sr", "2b", 0, 0, 0], ["Co", "2c", "1/3", "2/3", 0.25], ["Pu", "2d", "2/3", "1/3", 0.25], ["O", "12i", 0.0125, 0.3725, 0.1508]]}}, "notes_on_the_results": {"notes": ["The lowest orders that were compared lie within 1 meV per magnetic atom of each other, so in this method the crystal would order only below about 10 K, if at all, unless other pairs of spins couple more strongly.", "Through its 6 O, Sr shares corners with 6 Co and 6 Pu. Through its 6 O, Co shares edges with 3 Pu, and corners with 6 Sr. Through its 6 O, Pu shares edges with 3 Co, and corners with 6 Sr.", "The formation energy is relative to fcc Sr (ferromagnetic in r²SCAN, unlike the real metal; the moments lower that metal by about 8 meV per Sr atom), Co's fitted energy, distorted δ-Pu (not its usual form, antiferromagnetic in r²SCAN, unlike the real metal) and O₂'s fitted energy.", "The magnetic order is undecided, since the lowest states are too close to rank with confidence.", "Occupations of the d shells' natural orbitals, out of 1 for each spin, with U = 2.3 eV on Co: Co, 0.99 × 2, 0.98, 0.34 × 2 in both spins.", "The band gap runs from the top of the valence bands at Γ in the minority spin to the bottom of the conduction bands at M in the other. The least direct gap within one spin lies at Γ. r²SCAN puts the filled 5f levels of plutonium too high and the empty ones too low, so the real gap may be much wider than r²SCAN's, as it was by 1.5 to 2 eV in our tests of three dioxides."]}, "run_times": {"relaxation_and_ground_state": ["The learned potential PET-OMat, first guess at the structure, which DFT may not use (18 atoms): 7 s on 4 vCPUs (Intel Xeon).", "r²SCAN+U single point, 12 runs (18 atoms): from 16 s (48 k-points, light settings) to 2.0 min (108 k-points, spin-polarised, light settings) on 4 vCPUs (Intel Xeon), summing to 12 min.", "r²SCAN+U single point, 18 runs (spin-polarised): from 15 s (36 atoms, 24 k-points, light settings) to 4.0 min (36 atoms, 54 k-points, light settings) on 16 vCPUs, summing to 19 min.", "r²SCAN+U search for the lowest filling of the orbitals, 2 runs (18 atoms, 12 k-points, spin-polarised, light settings): 4.7 to 5.4 min each on 4 vCPUs (Intel Xeon).", "r²SCAN+U relaxation (18 atoms, 48 k-points, spin-polarised, 4 steps): 40 s on 16 vCPUs (Intel Xeon).", "r²SCAN+U single point with band energies, 2 runs (18 atoms, 256 k-points, spin-polarised): 20 s (bands at 35 k-points) and 36 s (bands at 9 k-points) on 16 vCPUs.", "r²SCAN+U single point with band energies (18 atoms, 32 k-points, bands at 7 k-points, spin-polarised): 45 s on 4 vCPUs (Intel Xeon).", "r²SCAN+U+SOC single point with band energies, 2 runs (18 atoms, 32 k-points): 72 s (bands at 7 k-points) and 3.0 min (with a search for the band edges over many further k-points) on 16 vCPUs (Intel Xeon).", "Together these used 8.3 vCPU-hours."]}}